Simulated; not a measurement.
{"formula": "Sc8Te", "space_group": "I4/mmm", "property": "a calculation that gave no result", "of": {"calculation": "magnetocrystalline anisotropy", "settings": {"functional": "r2SCAN", "self-consistent": false}}, "method": {"name": "magnetocrystalline anisotropy, for the crystal as relaxed in r²SCAN", "program": "dft"}, "caution": "The crystal's structure or ground state is in some doubt; see the notes after the results.", "structure": {"cell": {"a": 10.008, "c": 4.321}, "sites": [["Sc", "8h", 0.3355, 0.3355, 0], ["Sc", "8i", 0.3375, 0, 0], ["Te", "2a", 0, 0, 0]], "relaxed_in": "r²SCAN", "starting_structure": "a calculated one from the Alexandria database"}, "ground_state": {"method": "r²SCAN", "program": "dft", "energy_above_hull_meV_per_atom": 135, "magnetic_order": "ferrimagnetic", "kind_of_order_is_decided_in_this_method": false}, "notes_on_the_results": {"notes": ["The anisotropy is not settled, since the spins' response to spin–orbit coupling could not be solved.", "The remaining notes are on the crystal's structure and ground state.", "Started from a learned potential's guess instead, DFT relaxes the crystal into another form, with space group I4/mmm and 24.36 Å³ per atom, which is 11 meV per atom lower.", "Another structure of this formula, one built by analogy with a form of Lu₈Te, in space group P-62m, lies 122 meV per atom below the crystal.", "The magnetic order is undecided, since the lowest states are too close to rank with confidence. DFT often gives a metal weak moments that the real one lacks, so this one's may not be real."]}, "run_times": {"this_calculation": ["r²SCAN single point with force-theorem magnetic anisotropy, stopped by an error (9 atoms, 192 k-points, spin-polarised): 25 s on 16 vCPUs (AMD EPYC)."]}}